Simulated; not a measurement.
{"formula": "Sm3AgSiS7", "space_group": "P6_3", "property": "large polarons", "method": {"name": "r²SCAN, by Fröhlich's model and Feynman's solution of it, from the band masses, the Born charges and the vibrations at Γ", "program": "our DFT code", "known_error": "In our tests on six simple semiconductors and halides, the electrons' coupling lay within 20% of the value that follows from measurements in five (listed by Devreese, arXiv:cond-mat/0004497) and was half of it in CuCl (whose measured phonon we took from memory), and holes, edges of d or f bands and compounds of Pb, Bi or Po weren't tested; none of those tests used our PAW files with 4f in the core."}, "notes": ["With 4f held in the core, the band edges are those of the other electrons, and the real crystal may have a 4f level between them.", "Masses are in electron masses, at the polar phonons' energy from each band edge, and α is the Fröhlich coupling. The model leaves out short-range forces, which can trap a carrier whatever its α.", "Here k is in the reciprocal vectors of the cell that is given.", "The remaining notes are on the crystal's structure and ground state.", "Sm is calculated as trivalent, with its 4f electrons held in the core, so their moment and levels are left out. Its PAW file is pslibrary's, regenerated with an added f projector that was set by agreement with VASP.", "Sm's empty 4f level may really lie below the conduction band, and narrow the gap.", "r²SCAN puts Cu's and Ag's filled d levels too high, so such a compound's gap is typically 0.6 to 1.1 eV too narrow, and can close."], "values": {"electron_frohlich_coupling": 1.6, "electron_polaron_binding_meV": 53, "electron_polaron_mass_m_e": 1.2, "hole_frohlich_coupling": 1.75, "hole_polaron_binding_meV": 58, "hole_polaron_mass_m_e": 1.4, "mean_longitudinal_polar_phonon_meV": 32}, "structure": {"cell": {"a": 10.209, "c": 5.711}, "sites": [["Ag", "2a", 0, 0, 0], ["Sm", "6c", 0.1243, 0.36, 0.4537], ["Si", "2b", "1/3", "2/3", 0.8632], ["S", "2b", "1/3", "2/3", 0.231], ["S", "6c", 0.093, 0.2697, 0.9703], ["S", "6c", 0.1139, 0.5898, 0.7167]], "relaxed_in": "r²SCAN", "starting_structure": "a calculated one from the Materials Project"}, "ground_state": {"method": "r²SCAN", "program": "our DFT code", "energy_above_hull_meV_per_atom": 0, "magnetic_order_without_4f_moments": "none"}, "notes_on_the_results": {"notes": ["ε∞ is 6.84 and ε₀ is 15.2, and 1/ε∞ − 1/ε₀, as a mean over directions, is 0.0806. The longitudinal polar modes that screen most lie between 22 and 63 meV.", "Electrons, at K: the conductivity mass is 0.88, and α uses ⟨√m⟩² = 0.91. Summed over the polar modes, α is 1.60, and with a mean phonon of 32 meV the length √(ħ/2mω) is 11.4 Å. The polaron is bound by 52.9 meV, and its mass is 1.2.", "Holes, at a point near k = (0, 0, 0.29): the conductivity mass is 0.98, and α uses ⟨√m⟩² = 1.1. Summed over the polar modes, α is 1.75, and with a mean phonon of 32 meV the length √(ħ/2mω) is 10.5 Å. The polaron is bound by 58.0 meV, and its mass is 1.4. With the band's anisotropy, the coupling is taken to add to the polaron's mass as α = 1.97 would in a round band. By direction and band, the masses run from about 0.71 to 2.7 or more, so one mass stands for them only roughly."]}, "run_times": {"this_property": ["Our DFT code, r²SCAN DFPT Γ-point phonons, permittivity and Born charges with their ground state (24 atoms, 45 k-points, 288-point k-mesh for the field's response in a reduced basis): 30 min on 16 vCPUs (Intel Xeon).", "Our DFT code, r²SCAN single point with band energies, 2 runs (24 atoms, 36 k-points): 36 s (bands at 63 k-points) and 42 s (bands at 71 k-points) on 16 vCPUs (Intel Xeon).", "Our DFT code, r²SCAN single point with band energies (24 atoms, 36 k-points, bands at 1 k-point): 42 s on 4 vCPUs (Intel Xeon).", "Together these used 8.5 vCPU-hours."]}}